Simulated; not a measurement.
{"formula": "MgAl2S4", "space_group": "Fd-3m", "property": "electric field gradients and quadrupole couplings", "method": {"name": "r²SCAN", "program": "dft", "known_error": "In our tests on 74 crystals, 83 quadrupole couplings of various elements lay typically 10% from the measured ones, and within 25% four times in five, though small ones can be far off."}, "notes": ["The gradients are for atoms at rest. Vzz is the tensor's principal value of largest size. A coupling is the size of eQVzz/h, for the isotope's tabulated quadrupole moment Q (Stone, IAEA, INDC(NDS)-0833, 2021).", "The remaining notes are on the crystal's structure and ground state.", "The gap in r²SCAN is typically 20 to 30% too narrow, by our tests."], "structure": {"origin_choice": 2, "cell": {"a": 10.183}, "sites": [["Mg", "8a", 0.125, 0.125, 0.125], ["Al", "16d", 0.5, 0.5, 0.5], ["S", "32e", 0.2619, 0.2619, 0.2619]], "relaxed_in": "r²SCAN", "starting_structure": "a calculated one from the Alexandria database"}, "values": {"sites": {"Mg": {"Vzz_1e21_V_per_m2": 0.0}, "Al": {"Vzz_1e21_V_per_m2": -0.3, "asymmetry": 0.0, "Vzz_axis": "along ⟨111⟩", "isotope": "27Al", "quadrupole_coupling_size_MHz": 1.07, "highest_NQR_line_MHz": 0.321}, "S": {"Vzz_1e21_V_per_m2": -1.65, "asymmetry": 0.0, "isotope": "33S", "quadrupole_coupling_size_MHz": 2.77, "highest_NQR_line_MHz": 1.39}}}, "ground_state": {"method": "r²SCAN", "program": "dft", "energy_above_hull_meV_per_atom": 19, "magnetic_order": "none"}, "notes_on_the_results": {"notes": ["Among the atoms of Al, Vzz lies along 4 different directions.", "By Löwdin's projections, Al's p orbital along the axis of Vzz holds 0.55 electrons, and the two across it 0.57 each on average. These counts move charge from anions to cations, so they compare only between sites with like neighbours, and to about 0.03 electron. In our tests an imbalance of under 0.2 electron followed the gradient poorly.", "The remaining notes are on the crystal's structure and ground state.", "The crystal lies 19 meV per atom above another structure of this formula, a measured one (COD 1536643) in space group Pnma."]}, "run_times": {"this_property": ["r²SCAN single point with electric field gradients (14 atoms, 5×5×5 k-mesh): 7 s on 4 vCPUs (AMD EPYC).", "r²SCAN single point (14 atoms, 5×5×5 k-mesh): 6 s on 4 vCPUs (AMD EPYC).", "Together these used 52 vCPU-seconds."]}}